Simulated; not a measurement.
{"formula": "Th3P4", "space_group": "I-43d", "property": "Raman spectrum", "method": {"name": "harmonic modes at Γ, from force constants, Born charges and Raman tensors by perturbation theory in r²SCAN, with Placzek's formula for a powder's areas at 532 nm and 300 K, off resonance", "program": "The DFT code, with our own scripts for the modes, their symmetries and their areas", "known_error": "In our tests on 40 insulators, half of 110 measured Raman lines were met within 1.4%, and nine in ten within 7%."}, "notes": ["Strongest means of largest area. Widths aren't calculated, and a narrow line may stand taller.", "Only a few kinds of bond are examined in naming a mode's motion, so it may also stretch others.", "Polar modes are given at their transverse frequencies, with only the Raman area that is scattered within about 15 cm⁻¹ of those. Their longitudinal and oblique waves scatter at other frequencies, and are left out of the lines, the total and the shares.", "The vibrations are calculated without spin–orbit coupling, which can shift them with such heavy atoms.", "Stability away from Γ wasn't calculated.", "The remaining notes are on the crystal's structure and ground state.", "With spin–orbit coupling a gap in r²SCAN is usually too narrow, so it needn't be nearer the real one than the gap without."], "caution": "Some of these results are doubtful; see the notes after them.", "values": {"lines_allowed_by_symmetry": 9, "strongest_line_cm-1": null, "strongest_line_percent_of_area": null, "strongest_line_efficiency_1e-9_per_cm_per_sr": null, "total_efficiency_1e-9_per_cm_per_sr": null, "lines": [{"frequency_cm-1": 78, "symmetry": "T2", "area_percent_of_strongest": null, "kinetic_energy_and_motion": "Th 99%"}, {"frequency_cm-1": 85, "symmetry": "E", "area_percent_of_strongest": null, "kinetic_energy_and_motion": "Th 99%"}, {"frequency_cm-1": 129, "symmetry": "T2", "area_percent_of_strongest": null, "kinetic_energy_and_motion": "Th 98%"}, {"frequency_cm-1": 211, "symmetry": "T2", "area_percent_of_strongest": null, "kinetic_energy_and_motion": "P 90%; stretches Th–P"}, {"frequency_cm-1": 213, "symmetry": "A1", "area_percent_of_strongest": null, "kinetic_energy_and_motion": "P 100%; stretches Th–P"}, {"frequency_cm-1": 220, "symmetry": "T2", "area_percent_of_strongest": null, "kinetic_energy_and_motion": "P 93%; stretches Th–P"}, {"frequency_cm-1": 239, "symmetry": "T2", "area_percent_of_strongest": null, "kinetic_energy_and_motion": "P 99%; stretches Th–P"}, {"frequency_cm-1": 270, "symmetry": "E", "area_percent_of_strongest": null, "kinetic_energy_and_motion": "P 100%; stretches Th–P"}, {"frequency_cm-1": 285, "symmetry": "E", "area_percent_of_strongest": null, "kinetic_energy_and_motion": "P 99%; stretches Th–P"}], "optical_modes_by_where_symmetry_allows_them": {"Raman": "A1 + 3E", "Raman and infrared": "5T2", "neither Raman nor infrared": "2A2 + 5T1"}, "mean_electronic_permittivity": 18.74}, "structure": {"cell": {"a": 8.674}, "sites": [["Th", "12a", 0.375, 0, 0.25], ["P", "16c", 0.078, 0.078, 0.078]], "relaxed_in": "r²SCAN", "starting_structure": "a measured one from the Crystallography Open Database"}, "ground_state": {"method": "r²SCAN", "program": "dft", "energy_above_hull_meV_per_atom": 0, "magnetic_order": "none"}, "notes_on_the_results": {"notes": ["In r²SCAN the least direct gap is only 0.62 eV, under our limit of 0.7 eV, below which a response of third order depends strongly on the gap, and may not be converged. So the lines' areas are unsettled, and nothing that rests on them counts as a value.", "By the unsettled areas, the line of largest area, at 239 cm⁻¹ and of symmetry T2, has an efficiency of 13020 × 10⁻⁹ per cm and steradian, and 41% of the area of all the transverse lines. Together, they have 31982 × 10⁻⁹ per cm and steradian.", "With a least direct gap of only 0.62 eV in r²SCAN, the Raman strengths are rough, and in our test a gap of 1.2 eV gave ZnO the wrong strongest line. They grow fast as a gap narrows, so any error in the gap shows in them, and a laser of 2.33 eV that is near the real gap, or above it, gives other strengths, by resonance.", "The remaining notes are on the crystal's structure and ground state.", "At its size, the gap in r²SCAN is typically 20 to 40% too narrow, by our tests, and can be under half the real one."]}, "run_times": {"this_property": ["r²SCAN DFPT Γ-point phonons, permittivity and Born charges with their ground state (14 atoms, 5×5×5 k-mesh, further k-points of its own for the field's response): 54 s on 16 vCPUs (AMD EPYC).", "r²SCAN DFPT Raman tensors and χ⁽²⁾ with their ground state (14 atoms, 3×3×3 k-mesh, 6×6×6 k-mesh for the density and further k-points of its own for the field's response): 9.9 min on 16 vCPUs (Intel Xeon).", "Together these used 2.9 vCPU-hours."]}}